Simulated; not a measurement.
{"material": "amorphous Hf₀.₉Lu₀.₁O₁.₉₅ on Si", "family": "amorphous insulators on silicon, germanium and other cubic channels", "design": {"channel": "Si", "host": "Hf", "guest": "Lu", "share": 0.1, "nitrogen": 0}, "what": "one periodic stack of amorphous Hf₀.₉Lu₀.₁O₁.₉₅ and Si(001), with two interfaces", "formula": "Hf34Lu4O90Si88", "method": "A stack is periodic, with two abrupt interfaces on Si(001), and has no native oxide, interlayer, hydrogen or fixed charge. The insulator has just enough extra anions to take the electrons of the faces' cut bonds. The insulator was melted and quenched between the faces by the learned potential PET-MAD, with every mass set to 25 u, under restraints that keep the channel whole, its back bonds free of anions, the anions apart and the film unpolarised. Then r²SCAN relaxed it for up to about eight steps at one k-point, with the channel's inner planes held, and lined up the two sides by the potentials at their atoms. The insulator's edges are medians over 6 cells of the glass alone, which PET-MAD quenched and r²SCAN relaxed. They are from PBE0 with 1/ε∞ of exact exchange, in one snapshot of PET-MAD's zero-point and 300 K vibrations. The channel's edges are HSE06's at r²SCAN's lattice, with the valence edge raised as spin–orbit coupling raises r²SCAN's. The code is our DFT code, but for the channel's lattice and spin–orbit shift and the glass's ε∞, which are VASP's.", "check_against_measurements": {"summary": "This method failed its check, against internal photoemission from one group on 12 channels and photoemission from seven groups on silicon. Between channels, a change in the insulator's conduction edge over the channel's valence edge was 0.68 eV off (root mean square), where 0.5 was allowed and predicting no change gives 0.70. A change of insulator was 0.69 eV off for electrons, against 0.64, and 0.87 for holes, against 0.92. Without silica, both were about twice as far off as predicting no change. Against internal photoemission, the conduction edges of insulators other than silica lay 0.5 eV too low on silicon, on average, and 0.5 eV too high on germanium. Barriers for holes were 0.7 eV too high on average, and Al₂O₃'s and HfO₂'s on silicon 0.9 to 2.3 eV too high. Nine of the alloy channels weren't compared, SiGe among them. The channel's gap, which the barrier for electrons subtracts, is unchecked, as are the density, the permittivity and the bonds.", "properties": {}}, "caveats": ["The potential feels no long-range field, and it sets where the ions near the interface end up, and so the interface's dipole. Melting eight pairs again in r²SCAN moved their mean barriers by up to 0.7 eV, and the standard errors leave that out.", "A stack has a gap if r²SCAN gives it over 0.3 eV at its one k-point. The others are averaged in, and the mean is unsound if they are the majority.", "By our own rule, a cell is partly crystallised if its cations' strongest Bragg peak is over half a perfect crystal's. Glassy ones have 0.15 to 0.4 of it, and some lie between.", "The hybrid's gaps of these glasses can miss those of real films by about 2 eV either way. Silica's is 9.9 eV against a measured 8.9 (Afanas'ev and Stesmans, 2000)."], "against_photoemission": "This very pair wasn't compared. In the check's HfO₂ on Si, the insulator's conduction edge over the channel's valence edge is 0.65 eV below the median of 3 series of measurements (whose values span 0.1 eV), and the barrier for holes is 1.12 eV above the median of 6 series of measurements (whose values span 0.6 eV). In the check's Hf₀.₉Si₀.₁O₂ on Si, the insulator's conduction edge over the channel's valence edge is 0.25 eV below one group's measured value, and the barrier for holes is 0.63 eV above one group's measured value. This design may miss by another amount.", "this_stack": {"electron_barrier_ev": 1.86, "hole_barrier_ev": 3.211, "r2scan_gap_at_one_k_point_ev": 0.942}, "mean_of_all_stacks": {"electron_barrier_ev": 1.432, "hole_barrier_ev": 3.639, "percent_with_a_gap": 100.0}, "partly_crystallised": false, "strongest_bragg_peak_of_the_cations": 0.462, "mean_atom_of_the_channel_faces": {"bonds_to_insulator_anions": 2.062, "bonds_to_insulator_cations": 0.0, "bonds_along_the_face": 0.0, "share_with_under_four_bonds": 0.0}, "largest_force_left_ev_angstrom": 0.064, "quench_ps": 13.8, "structure_from_learned_potential": {"lattice_angstrom": [[10.88, 0.0, 0.0], [0.0, 10.88, 0.0], [0.0, 0.0, 29.407]], "sites_fractional": [["Si", 0.0277, 0.0178, 0.4614], ["Si", 0.2378, 0.218, 0.46], ["Si", 0.979, 0.4871, 0.4663], ["Si", 0.2563, 0.783, 0.4619], ["Si", 0.4936, 0.9383, 0.4856], ["Si", 0.7633, 0.2804, 0.4697], ["Si", 0.5188, 0.5221, 0.4646], ["Si", 0.7315, 0.7201, 0.4625], ["Si", 0.1275, 0.3756, 0.4209], ["Si", 0.3884, 0.1125, 0.418], ["Si", 0.1302, 0.8869, 0.4106], ["Si", 0.3727, 0.6322, 0.4205], ["Si", 0.626, 0.3804, 0.4174], ["Si", 0.8709, 0.1289, 0.4232], ["Si", 0.6208, 0.8751, 0.4225], ["Si", 0.8774, 0.6228, 0.4157], ["Si", 0.9974, 0.2517, 0.373], ["Si", 0.2593, 0.0089, 0.3678], ["Si", 0.0015, 0.7527, 0.3699], ["Si", 0.2508, 0.5021, 0.3731], ["Si", 0.4992, 0.2502, 0.3718], ["Si", 0.7484, 0.0017, 0.3745], ["Si", 0.4997, 0.7514, 0.3721], ["Si", 0.7509, 0.4996, 0.3693], ["Si", 0.125, 0.125, 0.3237], ["Si", 0.375, 0.375, 0.3237], ["Si", 0.125, 0.625, 0.3237], ["Si", 0.375, 0.875, 0.3237], ["Si", 0.625, 0.125, 0.3237], ["Si", 0.875, 0.375, 0.3237], ["Si", 0.625, 0.625, 0.3237], ["Si", 0.875, 0.875, 0.3237], ["Si", 0.0, 0.0, 0.2775], ["Si", 0.25, 0.25, 0.2775], ["Si", 0.0, 0.5, 0.2775], ["Si", 0.25, 0.75, 0.2775], ["Si", 0.5, 0.0, 0.2775], ["Si", 0.75, 0.25, 0.2775], ["Si", 0.5, 0.5, 0.2775], ["Si", 0.75, 0.75, 0.2775], ["Si", 0.125, 0.375, 0.2312], ["Si", 0.375, 0.125, 0.2312], ["Si", 0.125, 0.875, 0.2312], ["Si", 0.375, 0.625, 0.2312], ["Si", 0.625, 0.375, 0.2312], ["Si", 0.875, 0.125, 0.2312], ["Si", 0.625, 0.875, 0.2312], ["Si", 0.875, 0.625, 0.2312], ["Si", 0.0, 0.25, 0.185], ["Si", 0.25, 0.0, 0.185], ["Si", 0.0, 0.75, 0.185], ["Si", 0.25, 0.5, 0.185], ["Si", 0.5, 0.25, 0.185], ["Si", 0.75, 0.0, 0.185], ["Si", 0.5, 0.75, 0.185], ["Si", 0.75, 0.5, 0.185], ["Si", 0.125, 0.125, 0.1387], ["Si", 0.375, 0.375, 0.1387], ["Si", 0.125, 0.625, 0.1387], ["Si", 0.375, 0.875, 0.1387], ["Si", 0.625, 0.125, 0.1387], ["Si", 0.875, 0.375, 0.1387], ["Si", 0.625, 0.625, 0.1387], ["Si", 0.875, 0.875, 0.1387], ["Si", 0.004, 0.9888, 0.0922], ["Si", 0.2547, 0.246, 0.0932], ["Si", 0.9975, 0.4989, 0.0916], ["Si", 0.2519, 0.7512, 0.0907], ["Si", 0.4974, 0.9983, 0.0917], ["Si", 0.7516, 0.25, 0.0909], ["Si", 0.5027, 0.4959, 0.0926], ["Si", 0.7565, 0.7471, 0.092], ["Si", 0.1282, 0.3694, 0.0494], ["Si", 0.371, 0.1209, 0.0434], ["Si", 0.1242, 0.8686, 0.0405], ["Si", 0.3804, 0.6211, 0.0471], ["Si", 0.6237, 0.3752, 0.0429], ["Si", 0.8749, 0.1098, 0.0484], ["Si", 0.625, 0.868, 0.0483], ["Si", 0.8781, 0.6254, 0.0418], ["Si", 0.0143, 0.2262, 0.0079], ["Si", 0.2222, 0.0215, 0.9954], ["Si", 0.0365, 0.7091, 0.9926], ["Si", 0.2457, 0.5012, 0.0037], ["Si", 0.5156, 0.227, 0.9985], ["Si", 0.7281, 0.007, 0.0019], ["Si", 0.5129, 0.7376, 0.0003], ["Si", 0.7198, 0.5316, 0.9986], ["Lu", 0.5091, 0.2822, 0.538], ["O", 0.5237, 0.3579, 0.6142], ["Hf", 0.3661, 0.7133, 0.6317], ["O", 0.3104, 0.4361, 0.9611], ["O", 0.4305, 0.1114, 0.773], ["O", 0.7102, 0.2748, 0.5223], ["O", 0.7951, 0.8244, 0.8092], ["O", 0.4995, 0.693, 0.7765], ["O", 0.3926, 0.7992, 0.6971], ["Hf", 0.8802, 0.4131, 0.7072], ["O", 0.2021, 0.9823, 0.8565], ["O", 0.0194, 0.7747, 0.8518], ["O", 0.2463, 0.6166, 0.6755], ["Hf", 0.1106, 0.359, 0.8462], ["O", 0.247, 0.4699, 0.8683], ["O", 0.3979, 0.1622, 0.5814], ["Hf", 0.8748, 0.355, 0.9135], ["Lu", 0.8672, 0.4138, 0.561], ["Hf", 0.6484, 0.7224, 0.5635], ["O", 0.4584, 0.2649, 0.8423], ["O", 0.9975, 0.0236, 0.7524], ["Hf", 0.8539, 0.8722, 0.6266], ["O", 0.2584, 0.7262, 0.8926], ["O", 0.2416, 0.2557, 0.7989], ["O", 0.7526, 0.9409, 0.6793], ["O", 0.1645, 0.7299, 0.501], ["O", 0.0323, 0.5381, 0.8291], ["O", 0.2944, 0.2716, 0.5085], ["O", 0.7962, 0.7441, 0.5138], ["Hf", 0.6284, 0.085, 0.912], ["O", 0.7811, 0.459, 0.8627], ["O", 0.9571, 0.0091, 0.8359], ["O", 0.5347, 0.9846, 0.7123], ["O", 0.2424, 0.2235, 0.8865], ["Hf", 0.6117, 0.5093, 0.6326], ["O", 0.0198, 0.2695, 0.5741], ["O", 0.0468, 0.2645, 0.693], ["Hf", 0.664, 0.5972, 0.8965], ["O", 0.6916, 0.9615, 0.866], ["O", 0.0078, 0.7258, 0.9395], ["Hf", 0.8652, 0.888, 0.8825], ["O", 0.1183, 0.1359, 0.9799], ["O", 0.539, 0.8441, 0.5283], ["O", 0.9739, 0.9788, 0.9247], ["Hf", 0.4187, 0.2971, 0.7621], ["Lu", 0.1967, 0.4183, 0.6855], ["O", 0.9829, 0.7645, 0.7667], ["O", 0.1667, 0.8741, 0.6928], ["O", 0.8278, 0.5284, 0.7639], ["O", 0.3505, 0.8891, 0.4815], ["O", 0.5225, 0.0665, 0.5149], ["Hf", 0.355, 0.9726, 0.7206], ["Hf", 0.133, 0.1746, 0.7488], ["Hf", 0.633, 0.3496, 0.8421], ["Hf", 0.9559, 0.2035, 0.6354], ["O", 0.713, 0.7241, 0.6283], ["Hf", 0.1051, 0.6291, 0.8888], ["O", 0.2564, 0.3204, 0.6242], ["O", 0.308, 0.0489, 0.661], ["O", 0.9197, 0.2907, 0.9738], ["Hf", 0.8761, 0.643, 0.8183], ["O", 0.1265, 0.1247, 0.4797], ["O", 0.8128, 0.7048, 0.8864], ["Hf", 0.5454, 0.9971, 0.5812], ["O", 0.9867, 0.0114, 0.6351], ["O", 0.7144, 0.9194, 0.5815], ["O", 0.4765, 0.254, 0.9468], ["Hf", 0.9935, 0.7532, 0.5242], ["O", 0.7881, 0.1656, 0.6448], ["O", 0.2484, 0.9788, 0.9431], ["O", 0.7228, 0.2086, 0.8204], ["O", 0.2863, 0.2428, 0.7114], ["Hf", 0.6757, 0.121, 0.6971], ["Hf", 0.0857, 0.711, 0.7102], ["Hf", 0.3707, 0.3626, 0.9025], ["O", 0.0285, 0.4574, 0.9074], ["O", 0.5661, 0.1028, 0.6361], ["Hf", 0.1053, 0.0824, 0.9036], ["O", 0.5151, 0.6034, 0.6876], ["O", 0.6232, 0.6255, 0.4834], ["O", 0.3275, 0.4612, 0.7424], ["O", 0.7066, 0.7443, 0.7342], ["O", 0.474, 0.4506, 0.5089], ["Hf", 0.8625, 0.1455, 0.7887], ["O", 0.7648, 0.4906, 0.9479], ["O", 0.1454, 0.6044, 0.9875], ["O", 0.2362, 0.7972, 0.601], ["O", 0.2239, 0.0139, 0.7711], ["O", 0.6162, 0.6374, 0.9764], ["O", 0.0364, 0.5229, 0.7076], ["O", 0.8788, 0.3782, 0.4821], ["O", 0.7431, 0.962, 0.949], ["Lu", 0.5933, 0.8162, 0.6811], ["O", 0.6748, 0.6261, 0.8224], ["Hf", 0.3564, 0.0927, 0.8347], ["O", 0.6205, 0.1146, 0.9876], ["Hf", 0.4161, 0.2186, 0.6481], ["O", 0.4319, 0.9039, 0.8297], ["O", 0.5283, 0.2499, 0.7055], ["Hf", 0.2075, 0.2263, 0.5669], ["O", 0.7478, 0.0295, 0.7565], ["O", 0.445, 0.8191, 0.9624], ["O", 0.9793, 0.7819, 0.5879], ["O", 0.7171, 0.5341, 0.5755], ["O", 0.5681, 0.4134, 0.7801], ["Hf", 0.377, 0.8571, 0.9], ["Hf", 0.8391, 0.872, 0.7394], ["O", 0.8106, 0.2496, 0.7306], ["Hf", 0.6456, 0.5696, 0.7503], ["O", 0.7106, 0.2462, 0.9042], ["Hf", 0.1657, 0.9456, 0.629], ["O", 0.7118, 0.4793, 0.6909], ["O", 0.1731, 0.0591, 0.5771], ["O", 0.9829, 0.9259, 0.5016], ["O", 0.4964, 0.6251, 0.5942], ["O", 0.5338, 0.4619, 0.8889], ["O", 0.9307, 0.7853, 0.6829], ["O", 0.0127, 0.2683, 0.7885], ["O", 0.2132, 0.7293, 0.7642], ["O", 0.4837, 0.8575, 0.618], ["Hf", 0.3582, 0.644, 0.7389], ["O", 0.5439, 0.7453, 0.8839], ["Hf", 0.0876, 0.9037, 0.8028], ["Hf", 0.5978, 0.8102, 0.8235], ["O", 0.893, 0.3897, 0.6367], ["O", 0.9975, 0.2329, 0.8808], ["O", 0.9824, 0.5517, 0.5183], ["O", 0.4552, 0.0458, 0.8946]]}, "structure_after_r2scan": {"lattice_angstrom": [[10.88, 0.0, 0.0], [0.0, 10.88, 0.0], [0.0, 0.0, 29.407]], "sites_fractional": [["Si", 0.0261, 0.0169, 0.4581], ["Si", 0.2352, 0.2184, 0.4571], ["Si", 0.9801, 0.4869, 0.4651], ["Si", 0.2551, 0.7833, 0.459], ["Si", 0.4914, 0.945, 0.4782], ["Si", 0.763, 0.2806, 0.4671], ["Si", 0.5184, 0.521, 0.4625], ["Si", 0.7323, 0.7182, 0.4625], ["Si", 0.1279, 0.377, 0.4197], ["Si", 0.3898, 0.1096, 0.4184], ["Si", 0.1303, 0.8876, 0.4083], ["Si", 0.3726, 0.6319, 0.4196], ["Si", 0.6253, 0.3801, 0.4159], ["Si", 0.8687, 0.1281, 0.4218], ["Si", 0.6253, 0.8712, 0.4211], ["Si", 0.8786, 0.6229, 0.4155], ["Si", 0.9967, 0.252, 0.3725], ["Si", 0.2603, 0.0098, 0.3667], ["Si", 0.0014, 0.7525, 0.3692], ["Si", 0.2513, 0.5026, 0.372], ["Si", 0.498, 0.2486, 0.3712], ["Si", 0.7481, 0.0003, 0.3732], ["Si", 0.5004, 0.7506, 0.3714], ["Si", 0.7514, 0.4996, 0.3688], ["Si", 0.125, 0.125, 0.3237], ["Si", 0.375, 0.375, 0.3237], ["Si", 0.125, 0.625, 0.3237], ["Si", 0.375, 0.875, 0.3237], ["Si", 0.625, 0.125, 0.3237], ["Si", 0.875, 0.375, 0.3237], ["Si", 0.625, 0.625, 0.3237], ["Si", 0.875, 0.875, 0.3237], ["Si", 0.0, 0.0, 0.2775], ["Si", 0.25, 0.25, 0.2775], ["Si", 0.0, 0.5, 0.2775], ["Si", 0.25, 0.75, 0.2775], ["Si", 0.5, 0.0, 0.2775], ["Si", 0.75, 0.25, 0.2775], ["Si", 0.5, 0.5, 0.2775], ["Si", 0.75, 0.75, 0.2775], ["Si", 0.125, 0.375, 0.2312], ["Si", 0.375, 0.125, 0.2312], ["Si", 0.125, 0.875, 0.2312], ["Si", 0.375, 0.625, 0.2312], ["Si", 0.625, 0.375, 0.2312], ["Si", 0.875, 0.125, 0.2312], ["Si", 0.625, 0.875, 0.2312], ["Si", 0.875, 0.625, 0.2312], ["Si", 0.0, 0.25, 0.185], ["Si", 0.25, 0.0, 0.185], ["Si", 0.0, 0.75, 0.185], ["Si", 0.25, 0.5, 0.185], ["Si", 0.5, 0.25, 0.185], ["Si", 0.75, 0.0, 0.185], ["Si", 0.5, 0.75, 0.185], ["Si", 0.75, 0.5, 0.185], ["Si", 0.125, 0.125, 0.1387], ["Si", 0.375, 0.375, 0.1387], ["Si", 0.125, 0.625, 0.1387], ["Si", 0.375, 0.875, 0.1387], ["Si", 0.625, 0.125, 0.1387], ["Si", 0.875, 0.375, 0.1387], ["Si", 0.625, 0.625, 0.1387], ["Si", 0.875, 0.875, 0.1387], ["Si", 0.0021, 0.9903, 0.0917], ["Si", 0.2536, 0.2465, 0.0931], ["Si", 0.9975, 0.4994, 0.0917], ["Si", 0.251, 0.7521, 0.091], ["Si", 0.498, 0.9987, 0.0914], ["Si", 0.751, 0.25, 0.091], ["Si", 0.5025, 0.4965, 0.0932], ["Si", 0.7559, 0.7489, 0.0916], ["Si", 0.1279, 0.371, 0.049], ["Si", 0.3705, 0.1214, 0.0431], ["Si", 0.123, 0.869, 0.0402], ["Si", 0.3799, 0.6219, 0.0482], ["Si", 0.6235, 0.3767, 0.0432], ["Si", 0.8728, 0.1116, 0.0472], ["Si", 0.6265, 0.8711, 0.0467], ["Si", 0.8782, 0.6266, 0.0416], ["Si", 0.0125, 0.2297, 0.0077], ["Si", 0.2211, 0.0215, 0.9954], ["Si", 0.0359, 0.7098, 0.992], ["Si", 0.2458, 0.5044, 0.0043], ["Si", 0.5146, 0.23, 0.9991], ["Si", 0.727, 0.0112, 0.9987], ["Si", 0.5121, 0.7367, 0.0015], ["Si", 0.7205, 0.5319, 0.9988], ["Lu", 0.5068, 0.2792, 0.5352], ["O", 0.5218, 0.3459, 0.6091], ["Hf", 0.359, 0.7026, 0.6222], ["O", 0.3125, 0.4427, 0.9614], ["O", 0.4674, 0.1371, 0.7803], ["O", 0.7108, 0.2765, 0.5201], ["O", 0.782, 0.8227, 0.8059], ["O", 0.4913, 0.6975, 0.7708], ["O", 0.3882, 0.7844, 0.685], ["Hf", 0.8794, 0.4185, 0.7052], ["O", 0.189, 0.0087, 0.8506], ["O", 0.0118, 0.783, 0.8485], ["O", 0.2453, 0.6063, 0.666], ["Hf", 0.1121, 0.3672, 0.846], ["O", 0.2492, 0.4793, 0.8664], ["O", 0.3932, 0.1523, 0.5761], ["Hf", 0.8752, 0.3595, 0.9113], ["Lu", 0.8636, 0.4069, 0.5584], ["Hf", 0.6366, 0.7222, 0.562], ["O", 0.4773, 0.2579, 0.8557], ["O", 0.0105, 0.0381, 0.748], ["Hf", 0.8451, 0.879, 0.6236], ["O", 0.2526, 0.7403, 0.8877], ["O", 0.2588, 0.2526, 0.7959], ["O", 0.7425, 0.9424, 0.6765], ["O", 0.1577, 0.7278, 0.496], ["O", 0.0289, 0.5474, 0.8269], ["O", 0.289, 0.2722, 0.5061], ["O", 0.7951, 0.7423, 0.5142], ["Hf", 0.6179, 0.0998, 0.91], ["O", 0.7818, 0.476, 0.8626], ["O", 0.9346, 0.008, 0.8258], ["O", 0.5075, 0.98, 0.7088], ["O", 0.2406, 0.2392, 0.8854], ["Hf", 0.6085, 0.495, 0.6299], ["O", 0.0154, 0.2611, 0.5741], ["O", 0.0513, 0.2681, 0.6909], ["Hf", 0.662, 0.605, 0.8984], ["O", 0.6805, 0.9779, 0.8621], ["O", 0.0078, 0.7271, 0.9386], ["Hf", 0.8515, 0.9018, 0.8778], ["O", 0.1171, 0.1368, 0.9806], ["O", 0.5416, 0.8465, 0.5219], ["O", 0.9729, 0.9907, 0.9152], ["Hf", 0.4229, 0.296, 0.7538], ["Lu", 0.1939, 0.4148, 0.679], ["O", 0.9835, 0.7783, 0.7629], ["O", 0.1622, 0.8601, 0.6794], ["O", 0.8248, 0.5337, 0.7621], ["O", 0.349, 0.888, 0.4794], ["O", 0.5261, 0.0695, 0.5099], ["Hf", 0.3268, 0.9486, 0.7078], ["Hf", 0.1414, 0.1791, 0.7464], ["Hf", 0.6305, 0.3601, 0.8412], ["Hf", 0.9477, 0.205, 0.6361], ["O", 0.7169, 0.7304, 0.624], ["Hf", 0.102, 0.6409, 0.8861], ["O", 0.2541, 0.3115, 0.6191], ["O", 0.2916, 0.0394, 0.6507], ["O", 0.9248, 0.2934, 0.9707], ["Hf", 0.866, 0.6418, 0.8191], ["O", 0.1235, 0.1249, 0.4767], ["O", 0.8042, 0.7179, 0.8849], ["Hf", 0.542, 0.9929, 0.5749], ["O", 0.98, 0.0177, 0.6319], ["O", 0.7143, 0.9287, 0.5774], ["O", 0.4778, 0.2592, 0.9472], ["Hf", 0.9924, 0.7536, 0.5226], ["O", 0.776, 0.1664, 0.639], ["O", 0.2455, 0.9811, 0.9425], ["O", 0.7454, 0.2481, 0.8133], ["O", 0.2921, 0.2332, 0.7054], ["Hf", 0.6695, 0.1201, 0.6924], ["Hf", 0.0762, 0.7115, 0.7069], ["Hf", 0.3727, 0.3729, 0.9026], ["O", 0.0294, 0.4621, 0.9036], ["O", 0.5571, 0.0873, 0.6331], ["Hf", 0.1117, 0.096, 0.9049], ["O", 0.5166, 0.5936, 0.686], ["O", 0.6231, 0.6229, 0.4824], ["O", 0.317, 0.4578, 0.7361], ["O", 0.7, 0.7449, 0.7298], ["O", 0.4714, 0.4476, 0.506], ["Hf", 0.867, 0.1542, 0.783], ["O", 0.7657, 0.493, 0.9477], ["O", 0.1463, 0.6071, 0.9872], ["O", 0.2412, 0.7891, 0.5879], ["O", 0.2354, 0.0126, 0.7638], ["O", 0.6165, 0.6382, 0.9767], ["O", 0.0354, 0.5268, 0.7025], ["O", 0.8809, 0.3757, 0.4794], ["O", 0.7409, 0.973, 0.9447], ["Lu", 0.5859, 0.815, 0.6766], ["O", 0.6634, 0.6267, 0.82], ["Hf", 0.3659, 0.1022, 0.8335], ["O", 0.6203, 0.12, 0.9859], ["Hf", 0.4083, 0.2034, 0.6432], ["O", 0.427, 0.9085, 0.8294], ["O", 0.5297, 0.2526, 0.6978], ["Hf", 0.2017, 0.2158, 0.5625], ["O", 0.7474, 0.0361, 0.7525], ["O", 0.4411, 0.812, 0.9626], ["O", 0.9939, 0.807, 0.5862], ["O", 0.717, 0.5279, 0.5758], ["O", 0.5578, 0.4167, 0.7782], ["Hf", 0.3816, 0.8588, 0.9002], ["Hf", 0.8298, 0.8714, 0.7377], ["O", 0.8176, 0.2479, 0.722], ["Hf", 0.6413, 0.571, 0.7476], ["O", 0.7126, 0.2548, 0.8996], ["Hf", 0.1443, 0.928, 0.6148], ["O", 0.7121, 0.4794, 0.6888], ["O", 0.1691, 0.0454, 0.5663], ["O", 0.9797, 0.9211, 0.4972], ["O", 0.4956, 0.6089, 0.5907], ["O", 0.5315, 0.4757, 0.888], ["O", 0.9223, 0.7896, 0.6802], ["O", 0.022, 0.2764, 0.786], ["O", 0.2176, 0.7358, 0.7536], ["O", 0.496, 0.8366, 0.6079], ["Hf", 0.3572, 0.6366, 0.7309], ["O", 0.5414, 0.7515, 0.8827], ["Hf", 0.0831, 0.9166, 0.8011], ["Hf", 0.5861, 0.8102, 0.8203], ["O", 0.8902, 0.3905, 0.6351], ["O", 0.9977, 0.2384, 0.8783], ["O", 0.9816, 0.5489, 0.5177], ["O", 0.4466, 0.0438, 0.8965]]}, "definitions": "The barrier for holes is the channel's valence edge less the insulator's, and that for electrons is the insulator's conduction edge less the channel's. By our own rule, the glass's valence edge passes over one filled level for every 20 anions, which in oxides usually puts it 0.2 to 0.7 eV under the highest, and with nitrogen can put it further. Its conduction edge passes over up to as many empty levels that are spread over fewer than ten atoms.", "run_times": ["r²SCAN and HSE06 on the channel's crystal in our DFT code (8 atoms): 26 s on 16 vCPUs (Intel Xeon).", "melt, quench and vibrations of the glass with PET-MAD, 6 runs (106 atoms): 2,102 to 2,278 s each on 4 vCPUs (AMD EPYC).", "r²SCAN relaxation of the glass in our DFT code, 6 runs (106 atoms): 373 to 878 s each on 16 vCPUs (AMD EPYC, Intel Xeon).", "levels of the glass in our DFT code, once with HSE06 and twice with dielectric-dependent PBE0, 6 runs (106 atoms): 499 to 894 s each on 16 vCPUs (AMD EPYC, Intel Xeon).", "melt and quench of the insulator on the channel with PET-MAD, 10 runs (216 atoms): 891 to 3,690 s each on 16 vCPUs (AMD EPYC).", "r²SCAN relaxation of the stack in our DFT code, 10 runs (216 atoms): 220 to 406 s each on 16 vCPUs (Intel Xeon)."]}